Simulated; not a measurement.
{"property": "energy of a planar fault", "host": "Ru", "host_structure": "fcc", "fault": "intrinsic stacking fault on (1 1 1)", "condition": "−2% of biaxial strain", "series": ["The intrinsic stacking fault on (1 1 1) in fcc Ru, by biaxial strain"], "definition": "The energy is the excess over the perfect crystal, for each unit of the fault's area. A negative energy means that the faulted crystal lies below the perfect one. The strain lies in the fault's plane, and the crystal is free along the normal.", "method": "r²SCAN, with plane waves and PAW, in a periodic cell of 11 atoms with no vacuum, and one fault in its 24 Å. The stacking defines the structure, so none was searched for. The atoms and the cell relaxed along the normal, keeping the threefold symmetry. The plane waves faded out smoothly about a cutoff of 450 eV, with Gaussian smearing of 0.2 eV, and energies are taken to zero width. It was relaxed on 23×23×3 k-points, and its energy is on 42×42×5. The DFT code's search for lower electronic states ran on each final structure, and included magnetic ones. PBEsol, RPBE and LDA repeated it as single points on r²SCAN's structures, at 360, 360 and 360 eV. The structures were scaled by 0.996 for PBEsol, 1.012 for RPBE and 0.990 for LDA, which brings the pure host to that functional's own volume. There is no spin–orbit coupling, and no vibration or temperature. Neighbours are listed out to 3.27 Å, or to 1.22 times the nearest one's distance if that is more.", "known_errors": "Against measured intrinsic faults in eight fcc metals, three of them from compilations, the median error was 7% (11 mJ/m²) in r²SCAN, 9% in PBEsol and 21% in RPBE. Other stackings weren't checked, nor any hcp metal but Co. Cells half as long again moved 14 faults' energies by 1.2 mJ/m² (0.5%) on average, and at most by 9 (2.5%). A metal's expansion is an estimate, corrected by the finer mesh's stress and a guessed stiffness, and can differ by 0.05 Å from its relaxed structure's. The effect of strain or of carriers hasn't been checked against measurements.", "fault_energy_mJ_per_m2": {"r2SCAN": -458, "PBEsol": -435, "RPBE": -402, "LDA": -443}, "agreement": "The methods agree on the sign. They span 56, or 13% of their mean size.", "at_the_fault_r2SCAN": {"energy_for_each_cell_of_the_plane_meV": -170.3, "area_of_that_cell_ang2": 5.96, "on_the_coarser_mesh_mJ_per_m2": -436, "expansion_along_the_normal_ang": -0.09, "layers_by_cubic_or_hexagonal_stacking": "ccccchhcccc", "nearest_inequivalent_atoms": [{"element": "Ru", "height_ang": -5.48, "stacking": "cubic", "neighbours_ang": "6 Ru at 2.623, 3 Ru at 2.666, 3 Ru at 2.693", "bader_charge_e": 0.0}, {"element": "Ru", "height_ang": -3.25, "stacking": "cubic", "neighbours_ang": "6 Ru at 2.623, 3 Ru at 2.658, 3 Ru at 2.693", "bader_charge_e": -0.01}, {"element": "Ru", "height_ang": -1.07, "stacking": "hexagonal", "neighbours_ang": "3 Ru at 2.617, 6 Ru at 2.623, 3 Ru at 2.658", "bader_charge_e": 0.01}]}, "perfect_crystal_r2SCAN": {"space_group": "Fm-3m (225)", "unstrained_cell_to_which_the_indices_refer": {"a_ang": 3.786, "b_ang": 3.786, "c_ang": 3.786, "alpha": 90.0, "beta": 90.0, "gamma": 90.0}, "bulk_modulus_at_fixed_shape_and_sites_GPa": 332, "stress_xx_yy_zz_GPa_tension_positive": [-17.3, -17.3, 0.0], "atoms": [{"element": "Ru", "neighbours_ang": "6 Ru at 2.623, 6 Ru at 2.676", "bader_charge_e": 0.0}]}, "structure_r2SCAN": {"space_group": "P-3m1 (164)", "cell_ang": [[2.623, 0.0, 0.0], [1.312, 2.272, 0.0], [0.0, 0.0, 24.178]], "atoms_ang": ["Ru 0.000 0.000 0.040", "Ru 2.623 1.515 2.245", "Ru 1.312 0.757 4.456", "Ru 0.000 0.000 6.650", "Ru 2.623 1.515 8.877", "Ru 1.312 0.757 11.062", "Ru 2.623 1.515 13.196", "Ru 1.312 0.757 15.381", "Ru 0.000 0.000 17.607", "Ru 2.623 1.515 19.802", "Ru 1.312 0.757 22.013"]}, "run_times": ["r²SCAN relaxation of the perfect crystal, in the DFT code (1 atoms): 14 s on 8 vCPUs (AMD EPYC).", "r²SCAN relaxation of a fault, with single points of it and of the perfect crystal, in the DFT code (11 atoms): 1,298 s on 16 vCPUs (Intel Xeon).", "PBEsol search for the perfect crystal's volume, in the DFT code (1 atoms): 8 s on 8 vCPUs (AMD EPYC).", "PBEsol single points on r²SCAN's structures, in the DFT code (11 atoms): 112 s on 16 vCPUs (AMD EPYC).", "RPBE search for the perfect crystal's volume, in the DFT code (1 atoms): 7 s on 8 vCPUs (AMD EPYC).", "RPBE single points on r²SCAN's structures, in the DFT code (11 atoms): 265 s on 16 vCPUs (Intel Xeon).", "LDA search for the perfect crystal's volume, in the DFT code (1 atoms): 4 s on 8 vCPUs (AMD EPYC).", "LDA single points on r²SCAN's structures, in the DFT code (11 atoms): 196 s on 16 vCPUs (AMD EPYC 9755)."]}